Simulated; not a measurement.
{"subject": "Diffusion of Zr in place of Ni, with one Ni vacancy, along the (110) twin boundary of NiSi (MnP type)", "series": ["Vacancies, alone or with a guest, diffusing along the (110) twin boundary of NiSi (MnP type), in which the moving element changes", "Diffusion of Zr in place of Ni, with one Ni vacancy, along grain boundaries of NiSi (MnP type), in which the boundary changes"], "method": "Plane-wave PAW r²SCAN, at a cutoff of 480 eV, with no spin–orbit coupling, zero-point energy, tunnelling or entropy. The periodic cell has 144 sites and one defect, 8.3 Å from its images. Its size is fixed, as are the atoms at its second boundary, 12.5 Å away. The perfect crystal's cell has 96 sites, and meshes that are about as dense. A learned potential proposed the defect's forms and the hops between them, some of several atoms at once, within about 4.5 Å of the boundary. An optimiser of ours then relaxed on r²SCAN's forces the forms that might be lowest, and the forms and saddles of the lowest routes, aiming at 0.03 eV/Å, on 6 k-points and with a Gaussian smearing of 0.25 eV. Those runs had no spin. It passed by those of the host's hops that the potential, corrected by the case's DFT results, put about 0.3 eV or more under their route's top. Hops in which atoms pass from site to site in a ring round the cell, or that take an antisite about half its width from the rest of the defect, were left out. Each relaxed hop was traced from end to end, in steps that move no atom by more than about 1 Å, so a short one may have no points but its ends and its top. No frequencies were calculated. Each energy is a single point on 36 k-points, with a search for lower electronic states, extrapolated from a smearing of 0.15 eV. There the program solves a few k-points and interpolates to the rest, and the search's trials take a coarser mesh. The other methods are such single points on r²SCAN's deciding structures, on 36 k-points, scaled to their own volume of NiSi: PBEsol (360 eV, lengths × 0.9978) and RPBE (360 eV, lengths × 1.0162). Lengths, charges and moments are r²SCAN's. A route is a chain of hops that carries Zr on without end, at least partly along the named direction, and its migration barrier is its highest point over that defect's lowest form. A guest and its vacancy or extra atom travel together, within about half the cell's width, so routes on which they part are left out. Of the host's atoms only Ni was sent from site to site, so forms and routes with antisites weren't sought, though any that turned up count. They could raise or lower the barrier. Each migration barrier counts from the lowest state in its own cell, so where the boundary binds the mover it can have a higher one than the crystal and still carry more.", "known_errors": "In random cases without a gap, a second search, twice as hard and on another potential, changed the easiest direction's value by 0.03 eV on average (2% of the mean value), and by over 0.1 eV in 4 of 32, and the other direction's by 0.02 eV on average (1% of the mean value), and by over 0.1 eV in 3 of 32. In tests, mostly of metals' grain boundaries, a new search in a cell of about twice the area changed the easiest direction's value by 0.15 eV on average (8% of the mean value), and by over 0.1 eV in 7 of 12, and the other direction's by 0.13 eV on average (6% of the mean value), and by over 0.1 eV in 3 of 11. One ordered boundary or interface at 0 K isn't a real one, which is more disordered and has many routes. ", "lab_check": "Too few measurements could be compared to pass or fail our migration barriers in conducting compounds. The mean error of r²SCAN was 1.56 eV for 3 loosely measured activation energies of guests in films of TiN (205% of their size, with all of ours too high). Such measurements disagree widely, and a film may have open gaps between its grains.", "clean_boundary": {"method": "r²SCAN", "crystal": "MnP type", "disorientation_deg": 66.63, "energy_J_m2": 0.647, "excess_volume_A": -0.05, "work_of_separation_J_m2": 3.24, "roomiest_hole_radius_A": 1.94, "roomiest_hole_radius_in_the_bulk_A": 1.93, "repeat_in_coincidence_cells": 1, "found_by": "A search of 999 trials on interatomic potentials, ranked by the learned PET-MAD, varied the grains' slide, the boundary's number of atoms and its repeat, at the crystal's composition. r²SCAN relaxed the lowest candidates, and this is the lowest of those that ended soundly, or the simplest that ties with it."}, "doubts": ["Some of these results are doubtful; see the notes after them."], "in_the_perfect_crystal": [{"defect": "Zr in place of Ni, with one Ni vacancy", "searched": {"PET-MAD": {"starts": 44, "forms": 56, "paths": 166}, "r²SCAN": {"forms": 5, "paths": 1, "further_tops_looked_at": 14}}, "forms": [{"form": "A", "Zr": {"neighbours_A": {"Ni": [2.57, 2.61, 2.82, 2.86, 3.03, 3.15], "Si": [2.57, 2.6, 2.75, 2.82, 2.83, 2.95]}, "next_atom_beyond_those_A": 3.38, "Voronoi_volume_A3": 15.8, "from_the_nearest_Ni_site_A": 1.34, "Bader_charge_e": 1.55}, "antisites": ["Si on Ni, 4.2 Å from the empty site"], "atoms_between_sites": ["Zr"], "element_of_the_empty_site": "Ni", "emptiest_Ni_site_before_it_was_emptied": {"neighbours_A": {"Si": [2.26, 2.31, 2.31, 2.36, 2.39, 2.39], "Ni": [2.64, 2.64, 2.69, 2.69]}, "next_atom_beyond_those_A": 3.34, "Voronoi_volume_A3": 11.5}, "nearest_atom_to_that_site_now_A": 0.35, "Zr_to_that_A": 3.17, "host_atoms_well_off_their_sites": 1, "over_the_lowest_form_eV": {"r²SCAN": 0.0}}, {"form": "B", "Zr": {"neighbours_A": {"Si": [2.47, 2.51, 2.59, 2.65, 2.78, 2.8, 2.92], "Ni": [2.68, 2.79, 2.96, 3.02]}, "next_atom_beyond_those_A": 3.47, "Voronoi_volume_A3": 15.7, "from_the_nearest_Ni_site_A": 0.65, "Bader_charge_e": 1.38}, "emptiest_Ni_site_before_it_was_emptied": {"neighbours_A": {"Si": [2.26, 2.31, 2.31, 2.36, 2.39, 2.39], "Ni": [2.64, 2.64, 2.69, 2.69]}, "next_atom_beyond_those_A": 3.34, "Voronoi_volume_A3": 11.5}, "nearest_atom_to_that_site_now_A": 2.06, "Zr_to_that_A": 2.06, "over_the_lowest_form_eV": {"r²SCAN": 0.54}}, {"form": "C", "Zr": {"neighbours_A": {"Si": [2.55, 2.55, 2.62, 2.68, 2.68, 2.79, 2.87], "Ni": [2.75, 2.82, 2.99]}, "next_atom_beyond_those_A": 3.32, "Voronoi_volume_A3": 16.5, "from_the_nearest_Ni_site_A": 0.59, "Bader_charge_e": 1.43}, "emptiest_Ni_site_before_it_was_emptied": {"neighbours_A": {"Si": [2.26, 2.31, 2.31, 2.36, 2.39, 2.39], "Ni": [2.64, 2.64, 2.69, 2.69]}, "next_atom_beyond_those_A": 3.34, "Voronoi_volume_A3": 11.5}, "nearest_atom_to_that_site_now_A": 2.16, "Zr_to_that_A": 2.26, "host_atoms_well_off_their_sites": 1, "over_the_lowest_form_eV": {"r²SCAN": 1.83}}], "main_hops": [{"hop": 1, "between_forms": ["C", "B"], "atoms_that_move_A": [["Ni", 2.09], ["Zr", 1.68]], "Zr_at_the_top": {"neighbours_A": {"Si": [2.51, 2.58, 2.61, 2.64, 2.7, 2.76, 2.97], "Ni": [2.65, 2.78, 2.97]}, "next_atom_beyond_those_A": 3.24, "Voronoi_volume_A3": 16.0, "Bader_charge_e": 1.42}, "top_over_its_two_ends_eV": {"r²SCAN": [0.55, 1.85]}, "top_over_the_lowest_form_eV": {"r²SCAN": 2.39}}], "lowest_route_in_any_direction": {"hops_in_a_repeat": 6, "repeat_A": 3.34, "highest_hop": 1, "migration_barrier_eV": {"r²SCAN": 2.39, "PBEsol": 2.38, "RPBE": 2.13}}}], "at_the_boundary": [{"defect": "Zr in place of Ni, with one Ni vacancy", "searched": {"PET-MAD": {"starts": 148, "forms": 300, "paths": 711}, "r²SCAN": {"forms": 46, "paths": 26, "further_tops_looked_at": 50}}, "forms": [{"form": "A", "Zr": {"height_A": 0.67, "neighbours_A": {"Si": [2.53, 2.68, 2.7, 2.79, 2.8, 3.01, 3.07], "Ni": [2.58, 2.67, 2.78, 2.9, 3.04]}, "next_atom_beyond_those_A": 3.21, "Voronoi_volume_A3": 15.8, "from_the_nearest_Ni_site_A": 1.08, "Bader_charge_e": 1.56}, "emptiest_Ni_site_before_it_was_emptied": {"height_A": 1.3, "neighbours_A": {"Si": [2.31, 2.31, 2.33, 2.34, 2.43, 2.64], "Ni": [2.6, 2.65, 2.67, 2.76, 2.77]}, "next_atom_beyond_those_A": 3.21, "Voronoi_volume_A3": 11.8}, "nearest_atom_to_that_site_now_A": 0.72, "Zr_to_that_A": 3.49, "host_atoms_well_off_their_sites": 1, "over_the_lowest_form_eV": {"r²SCAN": 0.0}}, {"form": "B", "Zr": {"height_A": 1.15, "neighbours_A": {"Ni": [2.5, 2.69, 2.69, 2.73, 3.15], "Si": [2.6, 2.72, 2.78, 2.8, 2.85, 3.07, 3.1]}, "next_atom_beyond_those_A": 3.31, "Voronoi_volume_A3": 15.6, "from_the_nearest_Ni_site_A": 0.68, "Bader_charge_e": 1.55}, "emptiest_Ni_site_before_it_was_emptied": {"height_A": 1.33, "neighbours_A": {"Si": [2.28, 2.29, 2.33, 2.35, 2.4, 2.64], "Ni": [2.62, 2.65, 2.66, 2.66, 2.7]}, "next_atom_beyond_those_A": 3.34, "Voronoi_volume_A3": 11.4}, "nearest_atom_to_that_site_now_A": 1.0, "Zr_to_that_A": 3.63, "host_atoms_well_off_their_sites": 1, "over_the_lowest_form_eV": {"r²SCAN": 0.44}}, {"form": "C", "Zr": {"height_A": 2.26, "neighbours_A": {"Si": [2.53, 2.54, 2.59, 2.67, 2.84, 2.87, 2.9], "Ni": [2.75, 2.86, 2.91, 3.04]}, "next_atom_beyond_those_A": 3.27, "Voronoi_volume_A3": 16.1, "from_the_nearest_Ni_site_A": 0.74, "Bader_charge_e": 1.43}, "emptiest_Ni_site_before_it_was_emptied": {"height_A": 1.3, "neighbours_A": {"Si": [2.31, 2.31, 2.33, 2.34, 2.43, 2.64], "Ni": [2.6, 2.65, 2.67, 2.76, 2.77]}, "next_atom_beyond_those_A": 3.21, "Voronoi_volume_A3": 11.8}, "nearest_atom_to_that_site_now_A": 2.07, "Zr_to_that_A": 2.07, "over_the_lowest_form_eV": {"r²SCAN": 0.75}}, {"form": "D", "Zr": {"height_A": 0.99, "neighbours_A": {"Si": [2.51, 2.54, 2.8, 2.8, 2.81, 2.89, 2.95], "Ni": [2.71, 2.78, 2.99, 2.99]}, "next_atom_beyond_those_A": 3.31, "Voronoi_volume_A3": 16.4, "from_the_nearest_Ni_site_A": 0.69, "Bader_charge_e": 1.46}, "emptiest_Ni_site_before_it_was_emptied": {"height_A": 0.01, "neighbours_A": {"Si": [2.28, 2.29, 2.3, 2.33, 2.35, 2.4], "Ni": [2.6, 2.62, 2.66, 2.77]}, "next_atom_beyond_those_A": 3.25, "Voronoi_volume_A3": 11.2}, "nearest_atom_to_that_site_now_A": 1.93, "Zr_to_that_A": 1.93, "over_the_lowest_form_eV": {"r²SCAN": 0.79}}, {"form": "E", "Zr": {"height_A": 1.15, "neighbours_A": {"Si": [2.57, 2.6, 2.61, 2.62, 2.69, 2.77, 2.97], "Ni": [2.68, 2.71, 2.71, 2.72, 2.98]}, "next_atom_beyond_those_A": 3.4, "Voronoi_volume_A3": 14.4, "from_the_nearest_Ni_site_A": 0.2, "Bader_charge_e": 1.42}, "emptiest_Ni_site_before_it_was_emptied": {"height_A": 1.3, "neighbours_A": {"Si": [2.31, 2.31, 2.33, 2.34, 2.43, 2.64], "Ni": [2.6, 2.65, 2.67, 2.76, 2.77]}, "next_atom_beyond_those_A": 3.21, "Voronoi_volume_A3": 11.8}, "nearest_atom_to_that_site_now_A": 1.99, "Zr_to_that_A": 5.46, "over_the_lowest_form_eV": {"r²SCAN": 1.04}}], "main_hops": [{"hop": 1, "between_forms": ["C", "B"], "atoms_that_move_A": [["Ni", 2.81], ["Si", 1.66], ["Zr", 1.63]], "Zr_at_the_top": {"height_A": 1.55, "neighbours_A": {"Si": [2.56, 2.56, 2.58, 2.6, 2.77, 3.09, 3.11], "Ni": [2.68, 2.78, 2.78, 2.88, 2.95]}, "next_atom_beyond_those_A": 3.21, "Voronoi_volume_A3": 15.3, "Bader_charge_e": 1.45}, "top_over_its_two_ends_eV": {"r²SCAN": [1.61, 1.91]}, "top_over_the_lowest_form_eV": {"r²SCAN": 2.35}}, {"hop": 2, "between_forms": ["D", "E"], "atoms_that_move_A": [["Ni", 3.72]], "Ni_at_the_top": {"height_A": 0.57, "neighbours_A": {"Si": [2.1, 2.13, 2.29, 2.31], "Ni": [2.53], "Zr": [2.63]}, "next_atom_beyond_those_A": 2.82, "Voronoi_volume_A3": 13.0, "Bader_charge_e": -0.99}, "top_over_its_two_ends_eV": {"r²SCAN": [1.87, 1.62]}, "top_over_the_lowest_form_eV": {"r²SCAN": 2.66}}], "lowest_route_along_[001]": {"hops_in_a_repeat": 34, "repeat_A": {"[001]": 5.57, "[1-10]": 6.11}, "highest_hop": 2, "migration_barrier_eV": {"r²SCAN": 2.66, "PBEsol": 2.73, "RPBE": 2.41}}, "lowest_route_along_[1-10]": {"hops_in_a_repeat": 34, "repeat_A": {"[001]": 5.57, "[1-10]": 6.11}, "highest_hop": 2, "migration_barrier_eV": {"r²SCAN": 2.66, "PBEsol": 2.73, "RPBE": 2.41}}}], "result": {"in the perfect crystal": {"migration_barrier_eV": {"r²SCAN": 2.39, "PBEsol": 2.38, "RPBE": 2.13}}, "along [001]": {"migration_barrier_eV": {"r²SCAN": 2.66, "PBEsol": 2.73, "RPBE": 2.41}}, "along [1-10]": {"migration_barrier_eV": {"r²SCAN": 2.66, "PBEsol": 2.73, "RPBE": 2.41}}, "segregation_energy_eV_negative_if_bound": {"r²SCAN": -1.36, "PBEsol": -1.27, "RPBE": -1.25}, "easiest_top_over_the_lowest_state_in_the_perfect_crystal_eV": {"r²SCAN": 1.3, "PBEsol": 1.46, "RPBE": 1.16}, "easiest_direction_less_the_perfect_crystal_eV": {"r²SCAN": 0.28, "PBEsol": 0.36, "RPBE": 0.28}, "agreement": "The methods agree on the sign. In r²SCAN, PBEsol and RPBE the migration barrier is higher along the boundary. They span 0.08 eV, or 22% of the largest.", "with_the_segregation_energy_counted": {"about": "That difference plus the segregation energy is the change in the activation energy of the flux that this defect carries, while it's dilute and in equilibrium with the perfect crystal. A strongly bound one soon fills its sites, and then gains less. Another defect may carry more.", "easiest_direction_less_the_perfect_crystal_eV": {"r²SCAN": -1.09, "PBEsol": -0.91, "RPBE": -0.97}, "agreement": "The methods agree on the sign. In r²SCAN, PBEsol and RPBE that flux has a lower activation energy along the boundary. They span 0.18 eV, or 17% of the largest."}, "log10_rates": {"about": "The common logarithm of (kT/h) exp(−E/kT), per second, with that migration barrier as E. The prefactor is assumed, and entropies and correlation are left out, so it may be off by a few powers of ten. It's for a defect that is already there.", "at_100_C": {"easiest direction": {"r²SCAN": -23.0, "PBEsol": -24.0, "RPBE": -19.7, "spread": 4.3}, "perfect crystal": {"r²SCAN": -19.4, "PBEsol": -19.3, "RPBE": -15.9, "spread": 3.5}}, "at_400_C": {"easiest direction": {"r²SCAN": -6.8, "PBEsol": -7.3, "RPBE": -4.9, "spread": 2.4}, "perfect crystal": {"r²SCAN": -4.7, "PBEsol": -4.7, "RPBE": -2.8, "spread": 1.9}}}}, "structures": {"of": "Zr in place of Ni, with one Ni vacancy, at the boundary, relaxed in r²SCAN", "cell_A": [[5.5689, 6.1081, 0.0], [-5.5689, 6.1081, 0.0], [0.0, 0.0, 25.0817]], "boundary_at_z_A": 12.54, "symbols": "Si Si Si Si Si Si Si Si Si Si Si Si Ni Ni Ni Ni Ni Ni Ni Ni Ni Ni Ni Ni Si Si Si Si Si Si Si Si Si Si Si Si Si Si Si Si Si Si Si Si Si Si Si Si Si Si Si Si Si Si Si Si Si Si Si Si Si Si Si Si Si Si Si Si Si Si Si Si Si Si Si Si Si Si Si Si Si Si Si Si Ni Ni Ni Ni Ni Ni Ni Ni Ni Ni Ni Ni Ni Ni Ni Ni Ni Ni Ni Ni Ni Ni Ni Ni Ni Ni Ni Ni Ni Ni Ni Ni Ni Ni Ni Ni Ni Ni Ni Ni Ni Ni Ni Ni Ni Ni Ni Ni Ni Ni Ni Ni Ni Ni Ni Ni Ni Ni Zr", "lowest_form_A": [[4.61, 3.31, 0.41], [3.81, 0.9, 0.97], [0.95, 5.47, 1.93], [3.74, 2.42, 23.15], [1.02, 3.96, 24.11], [1.82, 0.26, 24.67], [4.61, 9.42, 0.41], [3.81, 7.01, 0.97], [0.95, 11.58, 1.93], [3.74, 8.52, 23.15], [1.02, 10.06, 24.11], [1.82, 6.37, 24.67], [5.26, 5.53, 0.01], [3.11, 4.83, 1.3], [0.39, 1.62, 1.34], [3.17, 4.68, 23.75], [0.33, 1.78, 23.78], [2.47, 2.48, 25.08], [5.26, 11.64, 0.01], [3.11, 10.94, 1.3], [0.39, 7.73, 1.34], [3.17, 10.78, 23.75], [0.33, 7.89, 23.78], [2.47, 8.59, 25.08], [1.9, 3.08, 2.23], [4.68, 1.54, 3.27], [3.74, 5.18, 3.62], [0.98, 3.68, 4.61], [1.89, 1.26, 5.09], [4.66, 5.84, 6.06], [3.71, 3.4, 6.46], [0.99, 1.87, 7.4], [1.9, 5.54, 7.86], [4.6, 4.09, 8.87], [3.81, 1.61, 9.31], [0.99, 6.3, 10.26], [1.73, 3.77, 10.61], [4.82, 2.54, 11.51], [3.72, 6.06, 12.17], [1.05, 2.83, 13.13], [1.73, 5.3, 13.52], [4.54, 0.71, 14.45], [3.67, 3.13, 14.75], [0.87, 4.63, 15.82], [1.75, 0.91, 16.39], [4.6, 2.46, 17.23], [3.66, 4.87, 17.65], [0.88, 0.32, 18.68], [1.82, 2.78, 19.02], [4.6, 4.3, 20.0], [3.71, 0.61, 20.47], [0.92, 2.12, 21.46], [1.87, 4.59, 21.82], [4.67, 0.03, 22.85], [1.89, 9.19, 2.23], [4.68, 7.65, 3.26], [3.74, 11.29, 3.61], [0.96, 9.8, 4.64], [1.87, 7.37, 5.08], [4.66, 11.95, 6.05], [3.74, 9.51, 6.4], [0.98, 7.99, 7.4], [1.87, 11.65, 7.82], [4.67, 10.13, 8.72], [3.74, 7.72, 9.26], [0.98, 12.38, 10.23], [1.85, 10.02, 10.6], [4.73, 8.46, 11.54], [4.91, 11.05, 11.41], [1.07, 8.98, 13.06], [1.75, 11.35, 13.56], [4.61, 6.81, 14.52], [3.66, 9.2, 14.79], [0.86, 10.72, 15.83], [1.8, 7.09, 16.21], [4.54, 8.58, 17.25], [3.67, 11.02, 17.65], [0.88, 6.43, 18.63], [1.82, 8.87, 19.03], [4.62, 10.41, 20.0], [3.7, 6.72, 20.45], [0.92, 8.22, 21.46], [1.87, 10.7, 21.82], [4.66, 6.14, 22.86], [5.23, 3.76, 2.73], [2.46, 0.8, 2.86], [0.36, 5.94, 4.16], [3.15, 2.96, 4.18], [5.24, 2.0, 5.52], [2.47, 5.12, 5.54], [0.4, 4.15, 6.87], [3.18, 1.14, 7.01], [5.3, 0.18, 8.3], [2.46, 3.29, 8.4], [0.36, 2.33, 9.57], [3.11, 5.51, 9.83], [5.21, 4.66, 11.08], [3.07, 3.81, 12.44], [0.32, 0.65, 12.61], [2.31, 1.4, 14.28], [5.17, 4.55, 13.88], [0.28, 2.4, 15.41], [3.08, 5.36, 15.43], [5.18, 0.22, 16.71], [2.41, 3.18, 16.71], [0.3, 4.16, 18.07], [3.1, 1.06, 18.22], [5.2, 2.04, 19.54], [2.4, 5.03, 19.56], [0.33, 6.0, 20.89], [3.1, 2.87, 20.92], [5.23, 3.85, 22.22], [2.42, 0.71, 22.37], [5.23, 9.87, 2.72], [2.46, 6.9, 2.87], [0.36, 12.04, 4.16], [3.14, 9.06, 4.17], [5.26, 8.1, 5.5], [2.46, 11.22, 5.54], [0.34, 10.24, 6.95], [3.17, 7.26, 6.99], [5.25, 6.28, 8.32], [2.5, 9.43, 8.33], [0.46, 8.56, 9.56], [3.23, 11.56, 9.65], [2.47, 7.75, 11.2], [3.16, 9.89, 12.48], [0.25, 6.8, 12.54], [2.44, 7.42, 13.91], [5.17, 10.66, 13.86], [0.3, 8.49, 15.31], [3.07, 11.45, 15.44], [5.16, 6.31, 16.76], [2.39, 9.31, 16.76], [0.3, 10.27, 18.1], [3.07, 7.15, 18.16], [5.2, 8.15, 19.54], [2.42, 11.13, 19.58], [0.32, 12.1, 20.91], [3.11, 8.98, 20.93], [5.23, 9.96, 22.22], [2.42, 6.82, 22.37], [3.0, 0.82, 11.87]], "top_of_the_easiest_route_A": [[4.61, 3.31, 0.41], [3.81, 0.9, 0.97], [0.95, 5.47, 1.93], [3.74, 2.42, 23.15], [1.02, 3.96, 24.11], [1.82, 0.26, 24.67], [4.61, 9.42, 0.41], [3.81, 7.01, 0.97], [0.95, 11.58, 1.93], [3.74, 8.52, 23.15], [1.02, 10.06, 24.11], [1.82, 6.37, 24.67], [5.26, 5.53, 0.01], [3.11, 4.83, 1.3], [0.39, 1.62, 1.34], [3.17, 4.68, 23.75], [0.33, 1.78, 23.78], [2.47, 2.48, 25.08], [5.26, 11.64, 0.01], [3.11, 10.94, 1.3], [0.39, 7.73, 1.34], [3.17, 10.78, 23.75], [0.33, 7.89, 23.78], [2.47, 8.59, 25.08], [1.87, 3.1, 2.21], [4.65, 1.57, 3.24], [3.72, 5.22, 3.61], [0.96, 3.74, 4.59], [1.82, 1.33, 5.04], [4.63, 5.95, 6.05], [3.76, 3.49, 6.33], [0.86, 1.93, 7.33], [1.81, 5.68, 7.81], [4.53, 4.21, 8.71], [3.7, 1.86, 9.2], [0.91, 6.34, 10.22], [1.9, 3.47, 10.22], [5.0, 1.87, 11.47], [3.54, 6.53, 12.22], [1.25, 2.85, 13.01], [1.85, 5.29, 13.85], [4.7, 0.63, 14.46], [3.67, 3.05, 14.85], [0.87, 4.54, 15.92], [1.87, 0.94, 16.25], [4.62, 2.44, 17.27], [3.75, 4.84, 17.75], [0.93, 0.3, 18.65], [1.85, 2.74, 19.07], [4.65, 4.28, 20.05], [3.73, 0.6, 20.47], [0.93, 2.11, 21.47], [1.88, 4.58, 21.83], [4.67, 0.03, 22.86], [1.87, 9.21, 2.21], [4.63, 7.68, 3.23], [3.72, 11.32, 3.6], [0.95, 9.86, 4.6], [1.83, 7.42, 5.04], [4.61, 12.04, 6.04], [3.71, 9.62, 6.38], [0.94, 8.1, 7.36], [1.8, 11.79, 7.82], [4.56, 10.38, 8.76], [3.58, 7.8, 9.18], [1.02, 12.57, 10.34], [1.96, 10.17, 10.47], [4.71, 8.69, 11.52], [3.85, 11.88, 12.04], [0.82, 8.95, 13.21], [1.7, 11.4, 13.54], [4.54, 6.8, 14.53], [3.7, 9.2, 14.82], [1.03, 10.69, 15.95], [1.84, 7.04, 16.3], [4.68, 8.53, 17.23], [3.73, 11.0, 17.67], [0.93, 6.41, 18.67], [1.88, 8.83, 19.06], [4.64, 10.39, 20.02], [3.74, 6.71, 20.46], [0.94, 8.22, 21.48], [1.88, 10.69, 21.82], [4.68, 6.14, 22.86], [5.2, 3.79, 2.71], [2.44, 0.82, 2.85], [0.34, 5.98, 4.14], [3.13, 3.0, 4.14], [5.22, 2.05, 5.46], [2.44, 5.18, 5.54], [0.31, 4.23, 6.84], [3.1, 1.23, 6.94], [5.23, 0.34, 8.31], [2.38, 3.42, 8.08], [0.13, 2.5, 9.44], [3.01, 5.59, 9.76], [2.75, 1.64, 11.36], [0.28, 0.75, 12.6], [2.51, 1.27, 13.97], [5.19, 4.59, 14.25], [0.37, 2.34, 15.28], [3.14, 5.31, 15.61], [5.23, 0.2, 16.76], [2.44, 3.15, 16.84], [0.35, 4.14, 18.15], [3.13, 1.03, 18.2], [5.24, 2.02, 19.55], [2.45, 5.01, 19.61], [0.35, 5.99, 20.92], [3.13, 2.85, 20.95], [5.24, 3.84, 22.24], [2.44, 0.7, 22.37], [5.21, 9.9, 2.71], [2.44, 6.93, 2.84], [0.33, 12.1, 4.13], [3.12, 9.11, 4.16], [5.2, 8.18, 5.43], [2.42, 11.32, 5.51], [0.34, 10.36, 6.86], [3.12, 7.36, 6.91], [5.2, 6.39, 8.4], [2.42, 9.56, 8.26], [0.34, 8.67, 9.52], [3.17, 11.89, 9.64], [2.32, 7.95, 11.04], [8.04, 10.6, 11.98], [3.0, 9.83, 12.57], [0.47, 6.41, 12.53], [2.39, 7.54, 13.98], [5.24, 10.57, 13.88], [0.36, 8.45, 15.41], [3.16, 11.45, 15.44], [5.25, 6.26, 16.73], [2.5, 9.27, 16.82], [0.37, 10.24, 18.16], [3.15, 7.12, 18.17], [5.24, 8.13, 19.53], [2.45, 11.11, 19.58], [0.35, 12.1, 20.91], [3.14, 8.97, 20.95], [5.24, 9.95, 22.24], [2.44, 6.81, 22.37], [5.04, 4.45, 11.44]]}, "notes_on_the_results": {"doubts": ["For Zr in place of Ni, with one Ni vacancy, at the boundary: in this narrow cell it can travel through its periodic image, by a closed row of displaced atoms or by leaving a part of itself behind, which is no lone defect's route. Such forms, and the hops whose proposed paths do so, were set aside. ", "For Zr in place of Ni, with one Ni vacancy, at the boundary: its route along [001] passes a form with an atom on another element's site, and such routes weren't sought systematically.", "For Zr in place of Ni, with one Ni vacancy, at the boundary: its route along [1-10] passes a form with an atom on another element's site, and such routes weren't sought systematically.", "For Zr in place of Ni, with one Ni vacancy, in the perfect crystal: its lowest form has an atom on another element's site, and might come apart. Such forms weren't sought systematically, so other cells may have one that was missed. In r²SCAN, at the relaxations' settings, it lies 0.16 eV under the lowest relaxed form with none, from which its barriers would be that much lower. The relaxed hops of its routes don't pass that form, so its barriers assume equilibrium between the forms, and leaving it may take more."]}, "run_times": ["search for forms and paths on the learned potential PET-MAD, 3 runs (143 atoms): 93 to 4,819 s each on 16 vCPUs (AMD EPYC, AMD EPYC 9755, Intel Xeon).", "r²SCAN relaxations of forms, paths and saddles in the DFT code, 34 runs (143 atoms): 10 to 237 s each on one H100.", "force constants on the learned potential PET-MAD, from which DFT's optimiser starts, 20 runs (143 atoms): 36 to 328 s each on 8 vCPUs (AMD EPYC, AMD EPYC 9755, Intel Xeon).", "search for forms and paths on the learned potential PET-MAD, 32 runs (95 to 143 atoms): 2 to 2,027 s each on 8 vCPUs (AMD EPYC, AMD EPYC 9755, Intel Xeon).", "r²SCAN single point, with a search for lower electronic states, in the DFT code, 7 runs (143 atoms): 38 to 51 s each on one H100.", "PBEsol stresses of the perfect crystal, for its lattice, in the DFT code (8 atoms): 54 s on 16 vCPUs (AMD EPYC).", "PBEsol single point, with a search for lower electronic states, in the DFT code, 2 runs (143 atoms): 20 to 29 s each on one H100.", "RPBE stresses of the perfect crystal, for its lattice, in the DFT code (8 atoms): 49 s on 16 vCPUs (AMD EPYC).", "RPBE single point, with a search for lower electronic states, in the DFT code, 2 runs (143 atoms): 22 to 23 s each on one H100.", "r²SCAN single point, with a search for lower electronic states, in the DFT code (144 atoms): 32 s on one H200.", "PBEsol single point, with a search for lower electronic states, in the DFT code (144 atoms): 21 s on one H200.", "RPBE single point, with a search for lower electronic states, in the DFT code (144 atoms): 19 s on one H200.", "r²SCAN relaxations of forms, paths and saddles in the DFT code, 8 runs (95 atoms): 334 to 850 s each on 8 vCPUs (AMD EPYC 9755).", "r²SCAN single point, with a search for lower electronic states, in the DFT code, 5 runs (95 to 96 atoms): 413 to 650 s each on 8 vCPUs (AMD EPYC, AMD EPYC 9755).", "PBEsol single point, with a search for lower electronic states, in the DFT code, 3 runs (95 to 96 atoms): 172 to 276 s each on 8 vCPUs (AMD EPYC, AMD EPYC 9755).", "RPBE single point, with a search for lower electronic states, in the DFT code, 3 runs (95 to 96 atoms): 156 to 331 s each on 8 vCPUs (AMD EPYC, AMD EPYC 9755)."]}